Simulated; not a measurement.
{"formula": "Co(SH)S", "space_group": "P2_1/m", "property": "relaxed structure and formation energy", "method": {"name": "r²SCAN+rVV10", "program": "dft", "known_error": "On layered crystals in our tests, it missed measured formation enthalpies by 0.08 eV per atom and volumes by 1.9% on average. Its competing phases and elements may have used any of our builds. Put on one zero, their energies agreed within 0.13 meV per atom in nine of ten, but about one magnetic run in fifty ended in another state."}, "notes": ["A learned potential took the relaxation's first steps, and DFT finished it. No distortion of lower symmetry was looked for, except any that an order of spins or orbitals brings, so the crystal may be unstable against one.", "The hull is built from a list of measured and predicted phases of these elements, in the same method. Most of those were relaxed by a learned potential and then loosely by DFT, which in a few left the potential's cell as it was.", "In our tests the cohesive energies of 22 transition metals missed by 0.4 eV per atom on average, and a compound carries its elements' errors in proportion.", "The formation energy leaves out zero-point energy, which matters with so much hydrogen.", "A label such as S1 counts that element's sites, in the structure's order.", "Our list of phases has no other structure of this formula, so none was compared."], "caution": "Some of these results are doubtful; see the notes after them.", "values": {"formation_energy_eV_per_atom": -0.357, "energy_above_hull_meV_per_atom": 48, "cohesive_energy_eV_per_atom": 3.73, "band_gap_eV": 1.06, "gap_is_direct": false, "least_direct_gap_eV": 1.19, "density_g_per_cm3": 3.58, "volume_Å3_per_atom": 14.38, "magnetic_order": "none", "dimensions_of_bonding": 2, "is_polar": false, "nearest_neighbours_Å": {"H–S": 1.39, "Co–S": 2.22}, "neighbours": {"Co": "6 S (1 at 2.22, 4 at 2.25 and 1 at 2.29 Å) [CoS₆ octahedron, angles 80 to 98°]", "H": "1 S at 1.39 Å, facing 1 S at 2.19 Å (S–H···S 179°)", "S1": "1 H at 1.39 Å and 3 Co (2 at 2.25 and 1 at 2.29 Å)", "S2": "1 H at 2.19 Å (bonded to another atom) and 3 Co (1 at 2.22 and 2 at 2.25 Å)"}, "shortest_distances_of_other_pairs_Å": {"Co–Co": 3.3}, "lowest_mixture_of_other_formulas": [{"formula": "Co3S4", "space_group": "Fd-3m", "share_of_atoms": 0.438, "formation_energy_eV_per_atom": -0.559, "structure_is_from": "the Materials Project"}, {"formula": "H2S", "space_group": "Pbcm", "share_of_atoms": 0.375, "formation_energy_eV_per_atom": -0.175, "structure_is_from": "the Materials Project"}, {"formula": "CoS2", "space_group": "Pa-3", "share_of_atoms": 0.188, "formation_energy_eV_per_atom": -0.504, "structure_is_from": "the Materials Project"}], "energy_above_that_mixture_meV_per_atom": 48}, "structure": {"cell": {"a": 5.877, "b": 3.361, "c": 6.094, "beta": 107.16}, "sites": [["Co", "2e", 0.2421, 0.25, 0.0017], ["H", "2e", 0.731, 0.25, 0.4254], ["S", "2e", 0.6432, 0.25, 0.1871], ["S", "2e", 0.8601, 0.25, 0.8008]], "relaxed_in": "r²SCAN+rVV10", "before_relaxation": {"source": "a calculated one from the Alexandria database", "space_group": "P2_1/m", "cell": {"a": 5.956, "b": 3.398, "c": 6.136, "beta": 107.7}, "sites": [["Co", "2e", 0.2416, 0.25, 0.0018], ["H", "2e", 0.733, 0.25, 0.4217], ["S", "2e", 0.6436, 0.25, 0.1833], ["S", "2e", 0.8612, 0.25, 0.8067]]}}, "notes_on_the_results": {"notes": ["Through its 6 S, Co shares edges with 6 Co.", "The strongest bonds, judged by their lengths, form layers, and the shortest contact between those is H–S at 2.19 Å. Between atoms other than H it is S–S at 3.58 Å.", "The formation energy is relative to ferromagnetic fcc Co (lower in r²SCAN+rVV10 than its usual form), H₂ molecules and orthorhombic S₈.", "No lower state came from starting with parallel or opposed spins.", "The band gap is indirect, from a point near k = (0.48, 0.13, −0.01) to a point near k = (0.48, 0, −0.08). At their nearest, the two edges' k-points lie 0.26 Å⁻¹ apart. The least direct gap lies at the zone-boundary point k = (0.5, 0, 0). Here k is in the reciprocal axes of the conventional cell.", "At its size, the gap in r²SCAN+rVV10 is typically 20 to 40% too narrow, by our tests, and can be under half the real one."]}, "run_times": {"relaxation_and_ground_state": ["The learned potential PET-OMat, first guess at the structure, which DFT may not use (8 atoms): 8 s on 4 vCPUs (Intel Xeon).", "r²SCAN+rVV10 single point, 3 runs (8 atoms): from 7 s (54 k-points, light settings) to 12 s (80 k-points, spin-polarised) on 4 vCPUs (Intel Xeon), summing to 29 s.", "r²SCAN+rVV10 single point, 16 runs (spin-polarised, light settings): from 6 s (8 atoms, 240 k-points) to 23 s (16 atoms, 120 k-points) on 16 vCPUs, summing to 2.8 min.", "r²SCAN+rVV10 relaxation (8 atoms, 80 k-points, 10 steps): 21 s on 4 vCPUs (Intel Xeon).", "r²SCAN+rVV10 relaxation (8 atoms, 336 k-points, 7 steps): 9 s on 16 vCPUs (Intel Xeon).", "r²SCAN+rVV10 single point with band energies (8 atoms, 80 k-points, bands at 164 k-points): 5 s on 16 vCPUs (Intel Xeon).", "r²SCAN+rVV10 single point with band energies, 2 runs (8 atoms, 80 k-points): 9 s (bands at 37 k-points) and 10 s (bands at 40 k-points) on 4 vCPUs (Intel Xeon).", "Together these used 53 vCPU-minutes."]}}